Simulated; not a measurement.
{"formula": "NaHg2AlF8", "space_group": "C2/m", "property": "orbital make-up of the electronic states", "method": {"name": "r²SCAN, with Löwdin's projections of the states", "program": "our DFT code", "known_error": "In our tests on 61 crystals, our DFT code and VASP agreed within 0.05 eV on a centre and 1 point on a share nine times in ten, but another choice of orbitals often changes a share by 10 to 60% of itself, and typically moves a centre by 0.1 eV, or by 0.3 for an early metal's d and 0.7 for a metal's p."}, "notes": ["Our DFT code projects the states on free atoms' orbitals, made orthogonal by Löwdin's method, and our own script averages over energy, so counts and shares are approximate.", "A shell's centre is the mean energy of the middle 80% of its filled states, over all its element's atoms, and its marks are the means around their 10% and 90% points. Its count includes its share of the bonds, so a formally empty shell has one too.", "What a shell has below the lowest energy that is counted, as in the 2s bands of N, O and F, is left out, so its count can be short.", "Energies are from the valence-band top, and states are counted down to −12 eV, or −17 for Hg 5d. A shell may have gaps between its marks, so its centre is a mean and needn't be a level. Weight in a distant band can pull a mark far out, and the centre too.", "The shares of the highest filled and the lowest empty state are means over any states that are degenerate with them. Those within 0.3 eV can differ, since a flatter band nearby can outweigh that state.", "These states are calculated without spin–orbit coupling, which would split Hg 5d.", "The remaining notes are on the crystal's structure and ground state.", "The gap of a halide in r²SCAN is typically 25 to 35% too narrow, by our tests.", "With spin–orbit coupling a gap in r²SCAN is usually too narrow, so it needn't be nearer the real one than the gap without."], "caution": "Some of these results are doubtful; see the notes after them.", "structure": {"cell": {"a": 7.006, "b": 7.005, "c": 6.833, "beta": 92.64}, "sites": [["Na", "2a", 0, 0, 0], ["Hg", "4i", 0.4572, 0, 0.7433], ["Al", "2c", 0, 0, 0.5], ["F", "4i", 0.2617, 0, 0.4804], ["F", "4i", 0.3082, 0, 0.0294], ["F", "8j", 0.0229, 0.1754, 0.6931]], "relaxed_in": "r²SCAN", "starting_structure": "a calculated one from the Alexandria database"}, "values": {"filled_shells": {"Hg 5d": {"electrons_per_atom": 9.9, "centre_eV": -3.63, "lower_mark_eV": -5.1, "upper_mark_eV": -1.0}, "Al 3p": {"electrons_per_atom": 0.5, "centre_eV": -3.67, "lower_mark_eV": -5.2, "upper_mark_eV": -1.9}, "F 2p": {"electrons_per_atom": 5.7, "centre_eV": -2.46, "lower_mark_eV": -4.8, "upper_mark_eV": -0.9}}, "shares_within_0.3_eV_of_the_valence_band_top_percent": {"F 2p": 64, "Hg 5d": 34, "the rest": 2}, "shares_within_0.3_eV_of_the_conduction_band_bottom_percent": {"F 2p": 15, "Hg 5d": 1, "Al 3p": 1, "the rest": 83}, "shares_of_the_highest_filled_state_percent": {"F 2p": 65, "Hg 5d": 33, "the rest": 1}, "shares_of_the_lowest_empty_state_percent": {"F 2p": 12, "Hg 5d": 2, "the rest": 86}}, "ground_state": {"method": "r²SCAN", "program": "our DFT code", "energy_above_hull_meV_per_atom": 52, "magnetic_order": "none"}, "notes_on_the_results": {"notes": ["The rest of the states lies in shells that aren't named, such as most elements' outer s, or in no orbital, as between the atoms. At the conduction-band bottom it is so large that the named shells are a poor description. Most metals' empty p shells aren't projected on, so their neighbours' counts and shares take in part of that weight."]}, "run_times": {"this_property": ["Our DFT code, r²SCAN single point with density of states (12 atoms, 100 k-points, 968-point k-mesh for the density of states): 30 s on 16 vCPUs (Intel Xeon)."]}}